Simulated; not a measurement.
{"formula": "KTlSnBr6", "space_group": "P-31c", "property": "orbital make-up of the electronic states", "method": {"name": "r²SCAN+rVV10, with Löwdin's projections of the states", "program": "our DFT code", "known_error": "In our tests on 61 crystals, our DFT code and VASP agreed within 0.05 eV on a centre and 1 point on a share nine times in ten, but another choice of orbitals often changes a share by 10 to 60% of itself, and typically moves a centre by 0.1 eV, or by 0.3 for an early metal's d and 0.7 for a metal's p."}, "notes": ["Our DFT code projects the states on free atoms' orbitals, made orthogonal by Löwdin's method, and our own script averages over energy, so counts and shares are approximate.", "A shell's centre is the mean energy of the middle 80% of its filled states, over all its element's atoms, and its marks are the means around their 10% and 90% points. Its count includes its share of the bonds, so a formally empty shell has one too.", "Energies are from the valence-band top, and states are counted down to −17 eV. A shell may have gaps between its marks, so its centre is a mean and needn't be a level. Weight in a distant band can pull a mark far out, and the centre too.", "The shares of the highest filled and the lowest empty state are means over any states that are degenerate with them. Those within 0.3 eV can differ, since a flatter band nearby can outweigh that state.", "The rest of the states lies in shells that aren't named, such as most elements' outer s, or in no orbital, as between the atoms. Most metals' empty p shells aren't projected on, so their neighbours' counts and shares take in part of that weight.", "These states are calculated without spin–orbit coupling, which would split Br 4p, Sn 5p and Tl 6p.", "The remaining notes are on the crystal's structure and ground state.", "Without spin–orbit coupling, the gap in r²SCAN+rVV10 of a halide of Tl or Pb is typically about 10% too narrow."], "structure": {"cell": {"a": 7.831, "c": 12.314}, "sites": [["K", "2c", "1/3", "2/3", 0.25], ["Tl", "2b", 0, 0, 0], ["Sn", "2d", "2/3", "1/3", 0.25], ["Br", "12i", 0.0605, 0.3938, 0.6258]], "relaxed_in": "r²SCAN+rVV10", "starting_structure": "a calculated one from the Alexandria database"}, "values": {"filled_shells": {"K 3p": {"electrons_per_atom": 6.0, "centre_eV": -12.17, "lower_mark_eV": -12.2, "upper_mark_eV": -12.1}, "Tl 6s": {"electrons_per_atom": 2.0, "centre_eV": -3.44, "lower_mark_eV": -4.6, "upper_mark_eV": -0.3}, "Tl 6p": {"electrons_per_atom": 0.8, "centre_eV": null, "lower_mark_eV": null, "upper_mark_eV": -1.2}, "Sn 5s": {"electrons_per_atom": 1.2, "centre_eV": -7.65, "lower_mark_eV": -14.6, "upper_mark_eV": -6.6}, "Sn 5p": {"electrons_per_atom": 1.9, "centre_eV": null, "lower_mark_eV": null, "upper_mark_eV": -3.0}, "Br 4p": {"electrons_per_atom": 5.4, "centre_eV": -1.57, "lower_mark_eV": -3.6, "upper_mark_eV": -0.5}}, "shares_within_0.3_eV_of_the_valence_band_top_percent": {"Br 4p": 79, "Tl 6s": 19, "Sn 5p": 1, "the rest": 1}, "shares_within_0.3_eV_of_the_conduction_band_bottom_percent": {"Br 4p": 52, "Sn 5s": 35, "Tl 6p": 6, "Tl 6s": 1, "the rest": 6}, "shares_of_the_highest_filled_state_percent": {"Br 4p": 78, "Tl 6s": 19, "Sn 5p": 1, "the rest": 1}, "shares_of_the_lowest_empty_state_percent": {"Br 4p": 49, "Sn 5s": 34, "Tl 6p": 12, "the rest": 6}}, "ground_state": {"method": "r²SCAN+rVV10", "program": "our DFT code", "energy_above_hull_meV_per_atom": 79, "magnetic_order": "none"}, "notes_on_the_results": {"notes": ["Part of Tl 6p lies far down, among the s bands, which pull its lower mark down to −14.1 eV, and can pull its centre too, which comes out at −4.22 eV, so neither is given as a value.", "Part of Sn 5p lies far down, among the s bands, which pull its lower mark down to −14.1 eV, and can pull its centre too, which comes out at −6.04 eV, so neither is given as a value.", "The highest energy at which K 3p holds most of the states is −12.12 eV, and the next band begins 2.15 eV above that."]}, "run_times": {"this_property": ["Our DFT code, r²SCAN+rVV10 single point with density of states (18 atoms, 48 k-points, 320-point k-mesh for the density of states): 52 s on 16 vCPUs (Intel Xeon)."]}}